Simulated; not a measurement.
{"formula": "CaSb2", "space_group": "P2_1/m", "property": "relaxed structure and formation energy", "method": {"name": "r²SCAN+rVV10", "program": "dft", "known_error": "On compounds with a large volume per atom in our tests, it missed measured formation enthalpies by 0.06 eV per atom and volumes by 1.7% on average. Its competing phases and elements may have used one too. Put on one zero, their energies agreed within 0.13 meV per atom in nine of ten, but about one magnetic run in fifty ended in another state."}, "notes": ["A learned potential took the relaxation's first steps, and DFT finished it. No distortion of lower symmetry was looked for, except any that an order of spins or orbitals brings, so the crystal may be unstable against one.", "The values with spin–orbit coupling rest on a further run, with no atom moved. All the others leave it out.", "The hull is built from a list of measured and predicted phases of these elements, in the same method. Most of those were relaxed by a learned potential and then loosely by DFT, which in a few left the potential's cell as it was.", "The states at the Fermi level are averaged over about 0.1 eV.", "A label such as Sb1 counts that element's sites, in the structure's order.", "The formation energy is relative to fcc Ca and rhombohedral Sb."], "structure": {"cell": {"a": 4.724, "b": 4.187, "c": 9.069, "beta": 106.37}, "sites": [["Ca", "2e", 0.0635, 0.25, 0.2148], ["Sb", "2e", 0.4825, 0.25, 0.8843], ["Sb", "2e", 0.7038, 0.25, 0.4824]], "relaxed_in": "r²SCAN+rVV10", "before_relaxation": {"source": "a calculated one from the Materials Project", "space_group": "P2_1/m", "cell": {"a": 4.697, "b": 4.271, "c": 9.001, "beta": 103.03}, "sites": [["Ca", "2e", 0.0907, 0.25, 0.2122], ["Sb", "2e", 0.45, 0.25, 0.883], ["Sb", "2e", 0.6996, 0.25, 0.4805]]}}, "values": {"formation_energy_eV_per_atom": -0.732, "energy_above_hull_meV_per_atom": 0, "cohesive_energy_eV_per_atom": 3.33, "band_gap_eV": 0.0, "states_at_fermi_level_per_eV_per_atom": 0.2, "unenhanced_sommerfeld_coefficient_mJ_per_K2_per_mol_of_atoms": 0.47, "density_g_per_cm3": 5.47, "volume_Å3_per_atom": 28.69, "magnetic_order": "none", "formation_energy_with_spin_orbit_eV_per_atom": -0.733, "band_gap_with_spin_orbit_eV": 0.0, "states_at_fermi_level_with_spin_orbit_per_eV_per_atom": 0.2, "dimensions_of_bonding": 3, "is_polar": false, "nearest_neighbours_Å": {"Sb–Sb": 2.92, "Ca–Sb": 3.25}, "neighbours": {"Ca": "9 Sb at 3.25 to 3.45 Å [1 more Sb at 4.03 Å]", "Sb1": "2 Sb at 2.94 Å (91° apart) and 5 Ca (2 at 3.25, 2 at 3.30 and 1 at 3.45 Å) [1 more Ca at 4.03 Å]", "Sb2": "4 Sb (2 at 2.92 and 2 at 3.44 Å, the nearest two 92° apart) and 4 Ca (1 at 3.30, 1 at 3.33 and 2 at 3.38 Å)"}, "lowest_mixture_of_other_formulas": [{"formula": "Ca2Sb3", "space_group": "Pnna", "share_of_atoms": 0.833, "formation_energy_eV_per_atom": -0.874, "structure_is_by_analogy": true}, {"formula": "Sb", "share_of_atoms": 0.167}], "energy_above_that_mixture_meV_per_atom": -4}, "measured": ["The measured bulk modulus is 34.7 ± 3.1 GPa, at room temperature, by x-ray diffraction under pressure, on a powder (Takahashi et al., arXiv:2503.21340, 2025).", "The measured Debye temperature is 231 K, by heat capacity, on a single crystal (Oudah et al., arXiv:2106.06175, 2021).", "The measured electron–phonon coupling is 0.458, by McMillan's formula, from the critical and Debye temperatures, on a single crystal (Oudah et al., arXiv:2106.06175, 2021).", "The measured superconducting critical temperature is 1.52 K, by heat capacity, on a single crystal (Oudah et al., arXiv:2106.06175, 2021).", "The measured Sommerfeld coefficient is 1.78 mJ/K² per mole of formula units, from 0.55 to 4 K, by heat capacity, on a single crystal (Oudah et al., arXiv:2106.06175, 2021).", "Measured: Sommerfeld coefficient 0.593 mJ/(K² mol of atoms) (from 0.55 to 4 K, by heat capacity, on a single crystal)."], "notes_on_the_results": {"notes": ["Another structure of this formula, one built by analogy in space group Cmcm, lies 2 meV per atom above the crystal, which counts as a tie, and its volume is about 2% smaller.", "No moments survive from a start with parallel spins.", "It has no gap, as the valence and conduction bands overlap, by at least 0.51 eV.", "With spin–orbit coupling it has no gap, as the valence and conduction bands overlap by at least 0.44 eV. Without it there is none, as they overlap by at least 0.51 eV. The two overlaps come from different k-points, so a change in them needn't all be the coupling's."]}, "run_times": {"relaxation_and_ground_state": ["r²SCAN+rVV10 single point, 2 runs (6 atoms): 8 s (196 k-points, light settings) and 11 s (48 k-points, spin-polarised) on 4 vCPUs (AMD EPYC).", "r²SCAN+rVV10 single point, 2 runs (6 atoms): 6 s (196 k-points, spin-polarised, light settings) and 9 s (528 k-points) on 16 vCPUs (AMD EPYC).", "r²SCAN+rVV10 relaxation, 2 runs (6 atoms): 14 s (224 k-points, 9 steps) and 16 s (528 k-points, 7 steps) on 16 vCPUs (AMD EPYC).", "r²SCAN+rVV10 single point with band energies, 3 runs (6 atoms, 270 k-points): from 7 s (bands at 62 k-points) to 20 s (bands at 1,230 k-points) on 16 vCPUs, summing to 38 s.", "r²SCAN+rVV10 single point with band energies (6 atoms, 270 k-points, bands at 37 k-points): 14 s on 4 vCPUs (AMD EPYC).", "r²SCAN+rVV10 single point with density of states (6 atoms, 120 k-points, 960-point k-mesh for the density of states): 9 s on 16 vCPUs (AMD EPYC).", "r²SCAN+rVV10+SOC single point with density of states (6 atoms, 120 k-points, 960-point k-mesh for the density of states): 25 s on 16 vCPUs (Intel Xeon).", "r²SCAN+rVV10+SOC single point with band energies (6 atoms, 120 k-points, bands at 15 k-points): 7 s on 16 vCPUs (AMD EPYC).", "Together these used 35 vCPU-minutes."]}}